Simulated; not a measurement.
{"material": "I4/mmm MoSi₂(101) on P4₂/mnm TaO₂(100)", "family": "joints between two conductors", "design": {"substrate": "TaO2", "film": "MoSi2", "fit": 1}, "method": "One abrupt interface between two stoichiometric slabs in vacuum, at 0 K, with the film strained to the substrate. Indices are on the axes of each space group's standard setting. Each crystal was relaxed beforehand in r²SCAN+rVV10 in VASP. The learned potential PET-MAD ranked its faces and endings, and with D3 chose the arrangement, and but for magnetic metals and some other magnets set the film's thinning and inner displacements and each slab's far face, which DFT holds as they are. r²SCAN+rVV10 in our DFT code (PAW, 480 eV, dipole correction) relaxed up to 6 Å on each side of the interface, and the same atoms of each slab alone, for up to three pairs of endings. The values are those of the pair with the highest work of separation less the cost of its two cuts, which is the potential's less what the bare slabs gain in DFT.", "check_against_measurements": {"summary": "The works were compared with published values for 30 pairs. The 6 pairs of solid elements, whose values rest on estimated surface energies, were 0.27 J/m² off (root mean square), but the 24 of a metal on a carbide, nitride or boride, mostly measured as liquid drops and then raised by 28% (the median by which the solid metals' calculated surface energies exceed their liquids' measured surface tensions), were 1.3 J/m² too high on average, and their differences hardly beat predicting none (1.15 against 1.26 J/m²). The work functions of 41 faces, nearly all of elements, were 0.31 eV off, and 0.11 eV too low on average. Works between other compounds, and the distance, are unchecked. About a fifth of the library was added after this comparison: most of its magnets, ordered alloys and semimetals, every crystal of over 24 atoms, and those with Pr, Nd or a noble gas.", "properties": {"work of separation": {"bar": "missed, with an error in a change of 1.18 J/m², against a bar of 0.45 and 1.44 for predicting no change", "least_change_taken_as_resolved": "1.45 J/m²"}, "contact potential": {"bar": "missed, with an error in a change of 0.41 eV, against a bar of 0.30 and 0.82 for predicting no change", "least_change_taken_as_resolved": "0.45 eV"}}}, "warnings": ["Nothing tests how far the two crystals would react in time, or whether this interface could be grown. Other faces, endings or oxygen contents can give very different values."], "caution": "Some of these results are doubtful; see the notes after them.", "substrate": {"formula": "TaO2", "space_group": "P4_2/mnm", "lattice_lengths_A": [4.948, 4.948, 2.853], "face": "(100)", "cells_in_the_ending": 1, "outer_planes_before_relaxing": "O, Ta at 1.1 Å, O at 2.1 Å, O at 2.5 Å", "on_the_relaxed_bare_face": "each element's outermost atom lies at a depth of 0.0 Å for O and 1.4 Å for Ta", "bare_work_function_eV": 4.45}, "film": {"formula": "MoSi2", "space_group": "I4/mmm", "lattice_lengths_A": [3.198, 3.198, 7.817], "face": "(101)", "cells_in_the_ending": 1, "outer_planes_before_relaxing": "Si, Mo at 1.0 Å, Si at 2.0 Å, Si at 3.0 Å", "on_the_relaxed_bare_face": "each element's outermost atom lies at a depth of 0.0 Å for Si and 0.9 Å for Mo", "note": "The lattice lengths are the unstrained crystal's, and the bare levels the strained film's.", "bare_work_function_eV": 5.11}, "fit": "6 cells of MoSi₂(101) on 6 of TaO₂(100), with [10-1] along [001], in 84.7 Å² and 162 atoms; the film is strained by +3.1% and +1.4% in the plane and −0.9% along its normal", "values": {"work_of_separation_J_per_m2": 1.47, "shortest_distance_across_A": 1.69, "contact_potential_eV": 0.66}, "standard_errors": {}, "definitions": {"work_of_separation_J_per_m2": "The energy to part the interface into two relaxed slabs, with the film still strained.", "shortest_distance_across_A": "The shortest distance between an atom of the substrate and one of the film.", "contact_potential_eV": "The film's work function less the substrate's, on the bare faces that join."}, "search": ["the learned potential PET-MAD, with D3's dispersion, relaxed 32 placings, and has a work of separation of 1.40 J/m² for this one", "TaO₂ ends, before relaxing and in one cell of its face, in O, Ta at 1.1 Å, O at 2.1 Å, O at 2.5 Å", "MoSi₂ ends, before relaxing and in one cell of its face, in Si, Mo at 1.0 Å, Si at 2.0 Å, Si at 3.0 Å"], "other_endings": [], "bonding": "shortest distance across 1.69 Å (Si–O, the film's atom first); contacts within 1.17 times their covalent radii and 0.7 Å of both atoms' shortest: Si–O 4.7 per nm² at 1.69–1.77 Å, Mo–O 4.7 per nm² at 2.12–2.45 Å, Si–Ta 4.7 per nm² at 2.44–2.80 Å, Mo–Ta 3.5 per nm² at 2.86–3.14 Å", "structure": {"cell_A": [[8.56, 0.0, 0.0], [0.0, 9.896, 0.0], [0.0, 0.0, 38.4]], "symbols": "O Ta O O Ta O O Ta O O Ta O O Ta O O Ta O O Ta O O Ta O O Ta O O Ta O O Ta O O Ta O O Ta O O Ta O O Ta O O Ta O O Ta O O Ta O O Ta O O Ta O O Ta O O Ta O O Ta O O Ta O O Ta O O Ta O O Ta O O Ta O O Ta O O Ta O Si Mo Si Si Mo Si Si Mo Si Si Mo Si Si Mo Si Si Mo Si Si Mo Si Si Mo Si Si Mo Si Si Mo Si Si Mo Si Si Mo Si Si Mo Si Si Mo Si Si Mo Si Si Mo Si Si Mo Si Si Mo Si Si Mo Si Si Mo Si Si Mo Si Si Mo Si Si Mo Si Si Mo Si", "substrate_atoms": 90, "positions_from_the_learned_potential_A": [[1.43, 0.39, 7.51], [0.0, 9.84, 8.74], [1.43, 3.62, 9.44], [8.56, 1.28, 10.09], [1.43, 2.45, 11.12], [8.56, 3.62, 12.09], [1.42, 1.1, 12.54], [0.0, 0.0, 13.58], [1.42, 3.81, 14.51], [8.55, 1.43, 15.06], [1.59, 2.48, 16.02], [0.03, 3.48, 16.84], [1.56, 1.03, 17.33], [0.11, 0.21, 18.46], [1.39, 3.35, 19.06], [1.43, 5.33, 7.51], [0.0, 4.9, 8.74], [1.43, 8.56, 9.44], [8.56, 6.23, 10.09], [1.43, 7.4, 11.12], [8.56, 8.56, 12.09], [1.42, 6.05, 12.54], [0.0, 4.95, 13.58], [1.44, 8.79, 14.58], [0.01, 6.34, 15.0], [1.43, 7.44, 16.12], [8.48, 8.68, 16.91], [1.47, 6.03, 17.5], [8.54, 4.8, 18.46], [1.22, 8.54, 19.03], [4.28, 0.39, 7.51], [2.86, 9.84, 8.74], [4.28, 3.62, 9.44], [2.85, 1.28, 10.09], [4.28, 2.45, 11.12], [2.85, 3.62, 12.09], [4.28, 1.1, 12.54], [2.85, 0.0, 13.58], [4.28, 3.84, 14.55], [2.92, 1.44, 14.94], [4.3, 2.53, 16.09], [2.84, 3.66, 16.99], [4.26, 1.13, 17.48], [2.9, 9.88, 18.72], [4.39, 3.71, 19.03], [4.28, 5.33, 7.51], [2.86, 4.9, 8.74], [4.28, 8.56, 9.44], [2.85, 6.23, 10.09], [4.28, 7.4, 11.12], [2.85, 8.56, 12.09], [4.28, 6.05, 12.54], [2.85, 4.95, 13.58], [4.27, 8.78, 14.6], [2.81, 6.32, 15.0], [4.13, 7.33, 16.13], [2.88, 8.57, 17.08], [4.18, 5.97, 17.58], [2.71, 4.92, 18.7], [4.29, 8.32, 19.35], [7.14, 0.39, 7.51], [5.71, 9.84, 8.74], [7.14, 3.62, 9.44], [5.7, 1.28, 10.09], [7.13, 2.45, 11.12], [5.7, 3.62, 12.09], [7.13, 1.1, 12.54], [5.71, 0.0, 13.58], [7.13, 3.8, 14.52], [5.71, 1.39, 15.01], [7.03, 2.5, 16.04], [5.78, 3.75, 16.92], [7.04, 1.11, 17.56], [5.59, 9.79, 18.35], [7.14, 3.57, 19.21], [7.14, 5.33, 7.51], [5.71, 4.9, 8.74], [7.14, 8.56, 9.44], [5.7, 6.23, 10.09], [7.13, 7.4, 11.12], [5.7, 8.56, 12.09], [7.13, 6.05, 12.54], [5.71, 4.95, 13.58], [7.11, 8.76, 14.53], [5.69, 6.37, 15.08], [7.25, 7.43, 16.03], [5.67, 8.35, 16.98], [7.19, 6.08, 17.48], [5.87, 5.04, 18.6], [7.15, 9.2, 19.39], [2.08, 5.55, 30.89], [8.15, 5.55, 30.09], [1.36, 7.2, 29.19], [7.5, 7.2, 28.23], [0.74, 5.55, 27.21], [2.56, 7.2, 26.25], [0.14, 7.2, 25.3], [1.95, 5.54, 24.35], [8.05, 5.55, 23.31], [1.4, 7.18, 22.48], [7.34, 4.01, 21.29], [0.79, 5.65, 20.64], [6.36, 7.2, 30.89], [3.87, 7.2, 30.09], [5.64, 8.85, 29.19], [3.22, 8.85, 28.23], [5.02, 7.2, 27.21], [6.84, 8.85, 26.25], [4.44, 8.85, 25.31], [6.25, 7.2, 24.32], [3.81, 7.22, 23.39], [5.66, 8.81, 22.29], [3.15, 5.57, 21.55], [4.9, 6.94, 20.27], [2.08, 8.85, 30.89], [8.15, 8.85, 30.09], [1.36, 0.6, 29.19], [7.5, 0.6, 28.23], [0.74, 8.85, 27.21], [2.56, 0.6, 26.25], [0.14, 0.61, 25.27], [1.96, 8.85, 24.33], [8.04, 8.85, 23.29], [1.36, 0.61, 22.41], [7.49, 7.16, 21.44], [0.88, 8.72, 20.7], [6.36, 0.6, 30.89], [3.87, 0.6, 30.09], [5.64, 2.25, 29.19], [3.22, 2.25, 28.23], [5.02, 0.6, 27.21], [6.84, 2.25, 26.25], [4.44, 2.24, 25.3], [6.26, 0.6, 24.29], [3.81, 0.56, 23.39], [5.7, 2.24, 22.35], [3.24, 8.86, 21.51], [4.79, 0.76, 20.61], [2.08, 2.25, 30.89], [8.15, 2.25, 30.09], [1.36, 3.9, 29.19], [7.5, 3.9, 28.23], [0.74, 2.25, 27.21], [2.56, 3.9, 26.25], [0.14, 3.89, 25.28], [1.94, 2.25, 24.33], [8.05, 2.28, 23.2], [1.31, 3.87, 22.32], [7.53, 0.48, 21.28], [1.21, 1.95, 20.08], [6.36, 3.9, 30.89], [3.87, 3.9, 30.09], [5.64, 5.55, 29.19], [3.22, 5.55, 28.23], [5.02, 3.9, 27.21], [6.84, 5.55, 26.25], [4.43, 5.55, 25.3], [6.25, 3.9, 24.3], [3.76, 3.91, 23.4], [5.65, 5.6, 22.39], [3.15, 2.19, 21.62], [4.72, 3.87, 20.73]], "relaxed_positions_A": [[1.43, 0.39, 7.51], [0.0, 9.84, 8.74], [1.43, 3.62, 9.44], [8.56, 1.28, 10.09], [1.43, 2.45, 11.12], [8.56, 3.62, 12.09], [1.42, 1.1, 12.54], [0.0, 0.0, 13.58], [1.44, 3.86, 14.54], [8.56, 1.45, 15.03], [1.54, 2.39, 16.1], [0.02, 3.52, 16.81], [1.52, 1.0, 17.43], [-0.13, 0.18, 18.59], [1.38, 3.35, 18.99], [1.43, 5.33, 7.51], [0.0, 4.9, 8.74], [1.43, 8.56, 9.44], [8.56, 6.23, 10.09], [1.43, 7.4, 11.12], [8.56, 8.56, 12.09], [1.42, 6.05, 12.54], [0.0, 4.95, 13.58], [1.44, 8.82, 14.59], [0.02, 6.35, 14.99], [1.42, 7.44, 16.12], [8.49, 8.6, 17.0], [1.48, 6.06, 17.51], [8.5, 4.85, 18.45], [1.33, 8.77, 19.13], [4.28, 0.39, 7.51], [2.86, 9.84, 8.74], [4.28, 3.62, 9.44], [2.85, 1.28, 10.09], [4.28, 2.45, 11.12], [2.85, 3.62, 12.09], [4.28, 1.1, 12.54], [2.85, 0.0, 13.58], [4.28, 3.87, 14.55], [2.89, 1.44, 14.95], [4.3, 2.48, 16.1], [2.84, 3.63, 16.95], [4.3, 1.09, 17.49], [3.04, 9.92, 18.7], [4.4, 3.66, 18.96], [4.28, 5.33, 7.51], [2.86, 4.9, 8.74], [4.28, 8.56, 9.44], [2.85, 6.23, 10.09], [4.28, 7.4, 11.12], [2.85, 8.56, 12.09], [4.28, 6.05, 12.54], [2.85, 4.95, 13.58], [4.28, 8.82, 14.6], [2.83, 6.36, 14.99], [4.15, 7.34, 16.13], [2.9, 8.58, 17.04], [4.2, 5.96, 17.51], [2.68, 4.9, 18.65], [4.14, 8.24, 19.33], [7.14, 0.39, 7.51], [5.71, 9.84, 8.74], [7.14, 3.62, 9.44], [5.7, 1.28, 10.09], [7.13, 2.45, 11.12], [5.7, 3.62, 12.09], [7.13, 1.1, 12.54], [5.71, 0.0, 13.58], [7.13, 3.83, 14.5], [5.71, 1.43, 14.96], [7.03, 2.51, 16.03], [5.76, 3.72, 16.89], [7.05, 1.11, 17.42], [5.75, 9.74, 18.45], [7.11, 3.57, 19.13], [7.14, 5.33, 7.51], [5.71, 4.9, 8.74], [7.14, 8.56, 9.44], [5.7, 6.23, 10.09], [7.13, 7.4, 11.12], [5.7, 8.56, 12.09], [7.13, 6.05, 12.54], [5.71, 4.95, 13.58], [7.11, 8.8, 14.57], [5.68, 6.39, 15.04], [7.26, 7.43, 16.03], [5.69, 8.36, 16.98], [7.11, 6.04, 17.41], [5.83, 5.08, 18.62], [7.16, 8.66, 19.48], [2.04, 5.3, 30.88], [8.1, 5.3, 30.07], [1.31, 6.95, 29.17], [7.45, 6.96, 28.21], [0.7, 5.31, 27.19], [2.52, 6.96, 26.23], [0.08, 6.95, 25.28], [1.9, 5.3, 24.32], [7.99, 5.3, 23.26], [1.33, 6.95, 22.47], [7.33, 3.76, 21.23], [0.8, 5.51, 20.63], [6.32, 6.95, 30.88], [3.82, 6.95, 30.07], [5.59, 8.6, 29.17], [3.17, 8.61, 28.21], [4.98, 6.95, 27.19], [6.8, 8.61, 26.23], [4.38, 8.61, 25.29], [6.21, 6.95, 24.27], [3.76, 6.97, 23.38], [5.56, 8.55, 22.29], [3.09, 5.36, 21.53], [4.76, 6.89, 20.3], [2.04, 8.6, 30.88], [8.1, 8.6, 30.07], [1.31, 0.36, 29.17], [7.45, 0.36, 28.21], [0.7, 8.6, 27.19], [2.52, 0.36, 26.23], [0.08, 0.37, 25.26], [1.89, 8.61, 24.32], [7.97, 8.6, 23.29], [1.25, 0.37, 22.34], [7.37, 7.0, 21.25], [0.79, 8.5, 20.72], [6.32, 0.36, 30.88], [3.82, 0.36, 30.07], [5.59, 2.01, 29.17], [3.17, 2.01, 28.21], [4.98, 0.36, 27.19], [6.8, 2.01, 26.23], [4.38, 2.01, 25.27], [6.2, 0.36, 24.28], [3.73, 0.33, 23.36], [5.64, 2.03, 22.33], [3.15, 8.59, 21.55], [4.79, 0.49, 20.71], [2.04, 2.0, 30.88], [8.1, 2.0, 30.07], [1.31, 3.66, 29.17], [7.45, 3.66, 28.21], [0.7, 2.01, 27.19], [2.52, 3.66, 26.23], [0.08, 3.65, 25.26], [1.88, 2.02, 24.3], [7.99, 2.04, 23.18], [1.25, 3.62, 22.26], [7.33, 0.18, 21.22], [1.07, 2.03, 20.05], [6.32, 3.65, 30.88], [3.82, 3.65, 30.07], [5.59, 5.3, 29.17], [3.17, 5.31, 28.21], [4.98, 3.66, 27.19], [6.8, 5.31, 26.23], [4.38, 5.3, 25.28], [6.2, 3.66, 24.27], [3.72, 3.66, 23.35], [5.58, 5.34, 22.31], [3.06, 1.93, 21.55], [4.6, 3.57, 20.64]], "largest_force_eV_per_A": 0.064}, "notes_on_the_results": {"warnings": ["Alone, the slab of TaO₂ has rearranged, moving an atom of O by 1.2 Å. Its bare levels are that slab's, and the work is measured against it."]}, "run_times": ["structure search with the learned potential PET-MAD and D3 (162 atoms): 267 s on 16 vCPUs (AMD EPYC).", "r²SCAN+rVV10 relaxation of a slab in our DFT code, 3 runs (72 to 162 atoms): 97 to 1,473 s each on 16 vCPUs (Intel Xeon).", "r²SCAN+rVV10 single point of a slab in our DFT code, 3 runs (72 to 162 atoms): 90 to 701 s each on 16 vCPUs (Intel Xeon)."]}